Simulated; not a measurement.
{"series": "Guests making the same hops into vacancies of amorphous Ru₅₀Zr₅₀, in which only the guest changes", "guest": "Zr", "host": "amorphous Ru₅₀Zr₅₀", "what": "One Zr atom on a site of Ru or Zr, hopping into a vacancy of that site's element beside it. A real glass needn't diffuse by vacancies, which can close up, above all when it's warm.", "method": "Plane-wave PAW DFT in our DFT code, in neutral cells at the host's own lattice, with a Gaussian smearing of 0.1 eV and no vibrational terms. r²SCAN relaxed the atoms to about 0.025 eV/Å, and ran climbing-image elastic bands to 0.06, at the one k-point (¼, ¼, ¼) and without the program's default test that a top has only one unstable direction. Its energies are single points with a search for lower electronic states, on a shifted 2×2×2 mesh, with a smooth cutoff centred on 510 eV, and are extrapolated to no smearing. PBEsol and RPBE have the same structures, scaled to the host's volume in that functional, with no relaxation or search of their own, so a very low barrier can come out negative. They start from r²SCAN's state, or for a foreign guest from V to Ni afresh, with a moment on it.", "search": "The learned potential PET-MAD-S 1.6 tried 24 random vacancies, each with up to three of its nearest like atoms. 14 stayed open at both ends of a hop with a barrier, and each took its easiest such hop. r²SCAN ran 12 of them for the host's own atom, and these are among those that it confirmed. So they aren't a fair sample of all its sites, and probably favour that atom over a guest. A guest starts from that atom's band. The potential also relaxed three bowed paths for it, and r²SCAN ran the lowest that went another way, if that was about as low. Other neighbours' hops, and the vacancy's way back round the guest, weren't tried.", "definitions": "The substitution energy is that of exchanging a host atom for the guest, with both elements as reservoirs. It and the binding count from any lower state to which the host relaxed once its atom was put back (host_settled_by_eV). A vacancy's formation energy is against its own element too. The binding is positive where the guest makes the vacancy cheaper to form. The barrier is the path's top over its start. The activation over the host's own atom is the guest's barrier, less that atom's on the same hop and less the binding. An element's reference is its crystal, relaxed in each functional: hexagonal close-packed Zr; hexagonal close-packed Ru. A rate is (kT/h) exp(−barrier/kT), with that prefactor assumed, for a guest that is already at the start. It ignores the hop back, and so is no rate of diffusion. Neighbours lie within 0.45 Å of the sum of the two covalent radii. Charges and volumes are Bader's, and are null where the program warned of unstable basins at or beside the guest, and for Be, whose charges proved erratic. Moments are Hirshfeld's, and in a host that is otherwise no magnet a small one on the cell alone may be an artefact. atoms_near lists those within 3.6 Å of the guest, by their x, y and z from it in Å. band is at the one k-point, and gives each image's distance of the guest from its start in Å, and its energy in eV. Of the other bands, an unfinished one was usually stopped as too high, so its top is no saddle, and one to no well ends under 0.05 eV below its top. band's_warnings are the program's own codes. estimated_change_at_a_relaxed_volume_eV comes from the pressures and the bulk modulus, and isn't included in any value.", "lab_check": "This missed its check. In 14 cases in glasses of metals alone, changes between guests in the main method's mean activation over the host's own atom were set against those in measured activation energies of diffusion (Hahn et al., 1987; Dörner and Mehrer, 1991; Sharma et al., 1994; Faupel et al., 2003). They were off by a mean of 0.28 eV, or 99% of their measured size, and 3 of the 6 over 0.3 eV had the right sign. No barrier, binding, substitution energy or vacancy's energy was checked by itself.", "known_errors": "Sites differ, and one guest's barriers in one host scatter by a median 60% of their mean. A missed path leaves a barrier too high. Twice as many bowed paths from another seed moved 48 barriers by a mean of 0.000 eV (0.0% of their mean size). Going from the one k-point to the mesh moved 1309 barriers of voids and vacancies by a mean of 0.05 eV (5% of their mean size), and a 3×3×3 mesh then moved 16 voids' barriers by a mean of 0.02 eV (1% of their mean size). VASP's r²SCAN, on the same structures, differed from 23 barriers by a mean of 0.005 eV (0.5% of their mean size). The test of a top's order left 13 voids' barriers unchanged, 12 of them in metallic glasses. Three more, in trial cells of nitrides, gave no comparison, as the repeat found a lower start. No larger cell was tried.", "the_host": {"cells": "3 periodic cells with no surface, chosen from four or five for a low energy and no strong Bragg peak, though so small a cell can be partly ordered or demixed. Learned potentials quenched them from the melt (NEP89, under 1 GPa, at about 7 and 30 K/ps; PET-MAD-S 1.6 at about 50 K/ps). The learned PET-MAD-S 1.6 annealed each briefly and kept whichever of 570 or more local disturbances, swaps of unlike atoms among them, lowered it, and r²SCAN relaxed it to about zero stress. Such a glass can still settle further, and a deposited film can be more porous, less pure or crystalline.", "atoms_in_a_cell": {"Ru": 50, "Zr": 50}, "in_r²SCAN_without_spin": {"density_g_cm3": 8.82, "one_cell's_rough_bulk_modulus_GPa": 170, "states_at_the_Fermi_level_per_eV_and_atom": 0.71}}, "over_the_hops": {"on_Ru_sites": {"substitution_energy_eV": {"count": 3, "mean": {"r²SCAN": 0.86, "PBEsol": 0.73, "RPBE": 0.8}, "r²SCAN's_range": [-0.4, 1.76], "r²SCAN's_standard_error": 0.65, "methods'_agreement_beyond_0.05_eV": {"on_each_member's_sign": {"agree": 3, "disagree": 0}, "on_each_pair's_order": {"agree": 3, "disagree": 0}}}, "binding_to_the_vacancy_eV": {"count": 2, "mean": {"r²SCAN": -0.31, "PBEsol": -0.22, "RPBE": -0.22}, "r²SCAN's_range": [-0.38, -0.23], "r²SCAN's_standard_error": 0.07, "methods'_agreement_beyond_0.05_eV": {"on_each_member's_sign": {"agree": 2, "disagree": 0}, "on_each_pair's_order": {"agree": 0, "disagree": 0, "too_close_to_tell": 1}}}, "barrier_eV": {"count": 1, "mean": {"PBEsol": 0.91}, "methods'_agreement_beyond_0.05_eV": {"on_each_member's_sign": {"agree": 1, "disagree": 0}}}, "activation_over_the_host's_own_atom_eV": {"count": 1, "mean": {"PBEsol": -0.38, "RPBE": -0.21}, "methods'_agreement_beyond_0.05_eV": {"on_each_member's_sign": {"agree": 1, "disagree": 0}}}}, "on_Zr_sites": {"barrier_eV": {"count": 1, "mean": {"r²SCAN": 0.35, "PBEsol": 0.32, "RPBE": 0.33}, "methods'_agreement_beyond_0.05_eV": {"on_each_member's_sign": {"agree": 1, "disagree": 0}}}}}, "hops": [{"hop": 1, "cell": 1, "between_sites_of": "Ru", "no_barrier": "From both sites the guest relaxed to within 1 Å of one place, so it makes no hop between them.", "substitution_energy_eV": {"r²SCAN": -0.4, "PBEsol": -0.48, "RPBE": -0.35}, "binding_to_the_vacancy_eV": {"r²SCAN": -0.38, "PBEsol": -0.25, "RPBE": -0.22}, "barrier_of_the_host's_own_atom_eV": {"r²SCAN": 0.53, "PBEsol": 0.56, "RPBE": 0.5}, "vacancy's_formation_energy_with_no_guest_eV": {"r²SCAN": 1.42, "PBEsol": 1.46, "RPBE": 1.37}, "in_r²SCAN": {"with_no_vacancy": {"distance_from_the_site_Å": 0.9, "neighbours": {"Ru": {"count": 6, "shortest_Å": 2.62, "mean_Å": 2.94}, "Zr": {"count": 8, "shortest_Å": 3.06, "mean_Å": 3.33}}, "charge_e": 1.29, "volume_Å³": 15.6, "moment_μB": 0.0}, "at_the_start": {"neighbours": {"Ru": {"count": 4, "shortest_Å": 2.58, "mean_Å": 2.84}, "Zr": {"count": 8, "shortest_Å": 3.05, "mean_Å": 3.27}}, "charge_e": 1.13, "volume_Å³": 17.7, "moment_μB": 0.0, "atoms_near": "Ru 1.66 -1.56 1.21; Ru -2.53 -0.92 -0.25; Ru -0.17 -0.34 2.99; Zr 0.46 2.36 -1.87; Zr -1.08 -2.42 1.53; Ru -2.16 1.66 -1.39; Zr 1.57 1.62 2.16; Zr -1.34 -0.45 -2.94; Zr -2.64 0.35 2.11; Zr -0.73 -3.00 -1.46; Zr -1.38 3.05 0.71; Zr 2.47 -2.02 -1.33"}}}, {"hop": 2, "cell": 1, "between_sites_of": "Ru", "no_barrier": "From both sites the guest relaxed to within 1 Å of one place, so it makes no hop between them.", "no_binding": "The guest's places with and without the vacancy are 1.0 Å apart, so the difference between two sites might count as binding.", "substitution_energy_eV": {"r²SCAN": 1.22, "PBEsol": 1.1, "RPBE": 1.16}, "barrier_of_the_host's_own_atom_eV": {"r²SCAN": 1.02, "PBEsol": 1.01}, "vacancy's_formation_energy_with_no_guest_eV": {"r²SCAN": 0.53, "PBEsol": 0.53, "RPBE": 0.5}, "in_r²SCAN": {"with_no_vacancy": {"distance_from_the_site_Å": 0.5, "neighbours": {"Ru": {"count": 4, "shortest_Å": 2.45, "mean_Å": 2.94}, "Zr": {"count": 7, "shortest_Å": 2.87, "mean_Å": 3.04}}, "charge_e": 0.81, "volume_Å³": 17.1, "moment_μB": 0.0}, "at_the_start": {"neighbours": {"Ru": {"count": 4, "shortest_Å": 2.66, "mean_Å": 3.14}, "Zr": {"count": 9, "shortest_Å": 2.84, "mean_Å": 3.28}}, "charge_e": 0.66, "volume_Å³": 20.6, "moment_μB": 0.0}}}, {"hop": 3, "cell": 2, "between_sites_of": "Zr", "barrier_eV": {"r²SCAN": 0.35, "PBEsol": 0.32, "RPBE": 0.33}, "end_over_start_eV": {"r²SCAN": 0.12, "PBEsol": 0.07, "RPBE": 0.11}, "vacancy's_formation_energy_with_no_guest_eV": {"r²SCAN": 3.12, "PBEsol": 3.28, "RPBE": 2.94}, "log10_of_the_hop's_rate_per_s": {"100 °C": {"r²SCAN": 8.2, "PBEsol": 8.6, "RPBE": 8.4, "spread": 0.4}, "400 °C": {"r²SCAN": 10.6, "PBEsol": 10.8, "RPBE": 10.7, "spread": 0.2}}, "in_r²SCAN": {"at_the_start": {"neighbours": {"Ru": {"count": 8, "shortest_Å": 2.63, "mean_Å": 2.98}, "Zr": {"count": 6, "shortest_Å": 3.18, "mean_Å": 3.36}}, "charge_e": 1.46, "volume_Å³": 15.0, "moment_μB": 0.0, "atoms_near": "Ru 0.84 -1.97 -1.52; Ru -2.67 -0.16 -0.20; Ru -1.42 2.29 0.54; Ru 1.68 1.14 -2.01; Ru 1.83 0.01 2.32; Ru 2.99 0.95 0.19; Zr -1.81 1.29 -2.27; Zr 0.79 2.50 1.97; Zr 2.42 -2.06 0.89; Zr -1.40 -2.98 0.52; Ru 0.17 -2.14 2.56; Zr 0.48 3.15 -1.14; Ru -0.02 -0.33 -3.44"}, "at_the_top": {"neighbours": {"Ru": {"count": 7, "shortest_Å": 2.57, "mean_Å": 2.98}, "Zr": {"count": 5, "shortest_Å": 3.1, "mean_Å": 3.4}}, "charge_e": 1.44, "volume_Å³": 15.7, "moment_μB": 0.0, "atoms_near": "Ru -2.19 -0.30 -1.31; Ru -0.85 2.43 -0.59; Ru 0.86 -2.14 1.34; Ru 2.57 0.13 1.21; Zr 1.39 2.63 0.87; Ru 0.61 0.13 3.04; Zr -0.77 -3.06 -0.73; Ru 1.31 -1.81 -2.65; Zr -1.33 1.89 2.61; Ru -3.18 1.35 0.83; Zr 2.98 -1.91 -0.37"}, "moving_most_across_the_top": "the guest", "at_the_end": {"neighbours": {"Ru": {"count": 8, "shortest_Å": 2.61, "mean_Å": 2.89}, "Zr": {"count": 5, "shortest_Å": 3.17, "mean_Å": 3.38}}, "charge_e": 1.47, "volume_Å³": 15.0, "moment_μB": 0.0}, "jump_Å": 2.22, "neighbours_left_behind": 8, "other_atoms_that_moved_over_1_Å": [], "band": [[0.0, 0.0], [0.1, 0.05], [0.7, 0.23], [1.3, 0.31], [1.6, 0.29], [2.0, 0.22], [2.2, 0.19]], "moved_with_spin": false, "rise_in_the_cell's_pressure_from_start_to_top_GPa": -0.09, "estimated_change_at_a_relaxed_volume_eV": {"barrier": -0.01}}}, {"hop": 4, "cell": 3, "between_sites_of": "Ru", "barrier_eV": {"PBEsol": 0.91}, "end_over_start_eV": {"r²SCAN": 0.92, "PBEsol": 0.86, "RPBE": 0.86}, "substitution_energy_eV": {"r²SCAN": 1.76, "PBEsol": 1.58, "RPBE": 1.59}, "binding_to_the_vacancy_eV": {"r²SCAN": -0.23, "PBEsol": -0.2, "RPBE": -0.22}, "activation_over_the_host's_own_atom_eV": {"PBEsol": -0.38, "RPBE": -0.21}, "barrier_of_the_host's_own_atom_eV": {"r²SCAN": 1.46, "PBEsol": 1.49, "RPBE": 1.38}, "vacancy's_formation_energy_with_no_guest_eV": {"PBEsol": 0.85, "RPBE": 0.92}, "log10_of_the_hop's_rate_per_s": {"100 °C": {"r²SCAN": -1.3, "PBEsol": 0.6, "RPBE": 0.0, "spread": 1.9}, "400 °C": {"r²SCAN": 5.3, "PBEsol": 6.3, "RPBE": 6.0, "spread": 1.0}}, "in_r²SCAN": {"with_no_vacancy": {"distance_from_the_site_Å": 0.3, "neighbours": {"Ru": {"count": 4, "shortest_Å": 2.56, "mean_Å": 2.87}, "Zr": {"count": 8, "shortest_Å": 2.88, "mean_Å": 3.05}}, "charge_e": 0.53, "volume_Å³": 17.7, "moment_μB": 0.0}, "at_the_start": {"neighbours": {"Ru": {"count": 3, "shortest_Å": 2.54, "mean_Å": 2.83}, "Zr": {"count": 8, "shortest_Å": 2.87, "mean_Å": 3.03}}, "charge_e": 0.05, "volume_Å³": 20.8, "moment_μB": 0.0, "atoms_near": "Ru 0.45 2.42 0.63; Ru -2.18 1.42 0.38; Zr 0.60 1.94 -2.02; Zr 2.12 0.55 1.86; Zr -1.96 -0.23 -2.16; Zr -2.43 -1.26 1.10; Zr 0.68 -2.27 1.83; Zr 2.41 -1.07 -1.52; Zr -0.79 0.45 3.10; Ru 2.90 1.45 -0.72; Zr -0.62 -3.01 -1.41"}, "at_the_top": {"neighbours": {"Ru": {"count": 3, "shortest_Å": 3.32, "mean_Å": 3.54}, "Zr": {"count": 8, "shortest_Å": 2.7, "mean_Å": 3.09}}, "charge_e": 0.0, "volume_Å³": 23.0, "moment_μB": 0.0, "atoms_near": "Zr -1.54 -2.11 -0.70; Zr 2.70 0.29 -0.73; Zr 1.47 1.61 2.04; Zr -2.66 1.00 -1.15; Zr 0.20 2.83 -1.18; Zr 0.34 -1.19 2.89; Zr -2.59 -0.08 1.83; Ru 2.70 -1.48 1.23"}, "moving_most_across_the_top": "the guest", "at_the_end": {"neighbours": {"Ru": {"count": 2, "shortest_Å": 2.62, "mean_Å": 3.08}, "Zr": {"count": 9, "shortest_Å": 2.74, "mean_Å": 3.23}}, "charge_e": 0.22, "volume_Å³": 22.6, "moment_μB": 0.0}, "jump_Å": 2.64, "neighbours_left_behind": 5, "other_atoms_that_moved_over_1_Å": ["Zr 1.2", "Ru 1.0"], "band": [[0.0, 0.0], [0.1, 0.1], [0.1, 0.26], [0.4, 0.47], [0.8, 0.77], [1.4, 1.03], [1.9, 0.98], [2.5, 0.98], [2.7, 0.89], [2.6, 0.92], [2.6, 0.86]], "other_bands'_tops_eV": ["1.03"], "moved_with_spin": false, "rise_in_the_cell's_pressure_from_start_to_top_GPa": -0.38, "estimated_change_at_a_relaxed_volume_eV": {"barrier": 0.0}}}], "run_times": ["r²SCAN relaxations and elastic bands in our DFT code, for a hop into a vacancy, 4 runs (99 atoms): 21 to 78 s each on one H100.", "searches for lower electronic states, and single points in r²SCAN, PBEsol and RPBE, in our DFT code, 6 runs (99 to 100 atoms): 42 to 120 s each on one H200.", "a search for paths on the learned potential PET-MAD-S 1.6, 3 runs (99 atoms): 99 to 798 s each on 4 vCPUs (AMD EPYC).", "searches for lower electronic states, and single points in r²SCAN, PBEsol and RPBE, in our DFT code, 7 runs (99 to 100 atoms): 43 to 145 s each on one H100.", "r²SCAN relaxations in our DFT code, of a guest on the host's site, 3 runs (100 atoms): 399 to 446 s each on 8 vCPUs (AMD EPYC 9755).", "r²SCAN relaxations and elastic bands in our DFT code, for a hop into a vacancy, 3 runs (99 atoms): 30 to 33 s each on one H200.", "r²SCAN relaxation of an element's crystal in our DFT code, 2 runs (2 atoms): 12 s each on 8 vCPUs (AMD EPYC).", "PBEsol relaxation of an element's crystal in our DFT code, 2 runs (2 atoms): 8 to 9 s each on 8 vCPUs (AMD EPYC).", "RPBE relaxation of an element's crystal in our DFT code, 2 runs (2 atoms): 8 to 9 s each on 8 vCPUs (AMD EPYC)."]}